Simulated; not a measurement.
{"formula": "Zr2ON2", "space_group": "P1", "property": "band gap", "method": {"name": "HSE06, without phonons or spin–orbit coupling, but for the values that name the coupling", "program": "dft", "known_error": "In our tests on 150 semiconductors to which it gave 1 to 4 eV, HSE06 missed the measured gap by 0.3 eV on average, and was up to about 1 eV too narrow in ionic ones."}, "notes": ["HSE06's band edges were sought on its k-mesh, at points where the ground state's bands lie at or near their edges, and where its own levels pointed to a narrower gap. So a place that symmetry doesn't fix is usually taken from those bands, and is only rough.", "Coordinates of k are in the reciprocal axes of the conventional cell."], "structure": {"cell": {"a": 8.774, "b": 8.786, "c": 8.789, "alpha": 109.6, "beta": 109.26, "gamma": 109.44}, "sites": [["Zr", "1a", 0, 0, 0], ["Zr", "1a", 0.0034, 0.5023, 0.5086], ["Zr", "1a", 0.0374, 0.2762, 0.8171], ["Zr", "1a", 0.2107, 0.24, 0.5273], ["Zr", "1a", 0.24, 0.5199, 0.2684], ["Zr", "1a", 0.2491, 0.0203, 0.7968], ["Zr", "1a", 0.2895, 0.8143, 0.0406], ["Zr", "1a", 0.4708, 0.7875, 0.7543], ["Zr", "1a", 0.5005, 0.0689, 0.571], ["Zr", "1a", 0.5059, 0.5633, 0.0815], ["Zr", "1a", 0.5321, 0.2773, 0.3246], ["Zr", "1a", 0.719, 0.7393, 0.5372], ["Zr", "1a", 0.7426, 0.5329, 0.7813], ["Zr", "1a", 0.761, 0.031, 0.2987], ["Zr", "1a", 0.7841, 0.3137, 0.0376], ["Zr", "1a", 0.9555, 0.7693, 0.2472], ["O", "1a", 0.0234, 0.7522, 0.0228], ["O", "1a", 0.2209, 0.9876, 0.5156], ["O", "1a", 0.2674, 0.4945, 0.5251], ["O", "1a", 0.2957, 0.2985, 0.8167], ["O", "1a", 0.4847, 0.7979, 0.515], ["O", "1a", 0.526, 0.7949, 0.0152], ["O", "1a", 0.7369, 0.2526, 0.2378], ["O", "1a", 0.7844, 0.2876, 0.7727], ["N", "1a", 0.0084, 0.2571, 0.0565], ["N", "1a", 0.0272, 0.5784, 0.3054], ["N", "1a", 0.2119, 0.7554, 0.7563], ["N", "1a", 0.2399, 0.5606, 0.0448], ["N", "1a", 0.2827, 0.0712, 0.0581], ["N", "1a", 0.4766, 0.4832, 0.2741], ["N", "1a", 0.4798, 0.3012, 0.552], ["N", "1a", 0.5143, 0.0141, 0.3233], ["N", "1a", 0.5252, 0.061, 0.8295], ["N", "1a", 0.7062, 0.5154, 0.0116], ["N", "1a", 0.7158, 0.766, 0.7989], ["N", "1a", 0.7595, 0.8004, 0.3275], ["N", "1a", 0.7959, 0.5384, 0.5584], ["N", "1a", 0.9796, 0.2701, 0.5583], ["N", "1a", 0.9809, 0.9956, 0.7375], ["N", "1a", 0.9947, 0.0402, 0.2563]], "relaxed_in": "r²SCAN", "starting_structure": "a calculated one from the Materials Project"}, "values": {"band_gap_eV": 2.8, "gap_type": "indirect", "valence_top_at": "near k = (−0.47, 0.25, 0.48)", "conduction_bottom_at": "Γ", "least_direct_gap_eV": 2.91, "least_direct_gap_at": "Γ", "band_gap_with_spin_orbit_eV": 2.8}, "ground_state": {"method": "r²SCAN", "program": "dft", "energy_above_hull_meV_per_atom": 0, "band_gap_eV": 2.1, "magnetic_order": "none"}, "notes_on_the_results": {"notes": ["Spin–orbit coupling doesn't change the gap in r²SCAN on this structure, and so is taken not to change HSE06's."]}, "run_times": {"this_property": ["HSE06 single point with band energies (40 atoms, 3×3×3 k-mesh, bands at 8 k-points): 2.0 min on 32 vCPUs (Intel Xeon).", "r²SCAN+SOC single point with band energies (40 atoms, 3×3×3 k-mesh, with a search for the band edges over many further k-points): 9.1 min on 16 vCPUs (Intel Xeon).", "Together these used 3.5 vCPU-hours.", "Of these, the runs added for a study of the band edges with spin–orbit coupling (methods run: r²SCAN+SOC) used 2.4 vCPU-hours.", "A calculation may also rest on runs that weren't added for it."]}}